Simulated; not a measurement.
{"formula": "Pd6AuGa2", "space_group": "Fmmm", "property": "Mössbauer parameters", "of": {"nucleus": "197Au"}, "method": {"name": "r²SCAN", "program": "dft", "known_error": "Those of linear gold(I) were 11 to 38% too small, and those of square-planar gold(III) up to 1.9 mm/s off, most of all where the measured one is near zero."}, "notes": ["Spin–orbit coupling is left out, which can move the gradients at and beside Au. In our tests it moved some heavy elements' by next to nothing, and Bi's in Bi₂Se₃ by over half."], "structure": {"cell": {"a": 4.219, "b": 10.173, "c": 12.616}, "sites": [["Pd", "8h", 0, 0.3339, 0], ["Pd", "16m", 0, 0.1521, 0.1752], ["Au", "4a", 0, 0, 0], ["Ga", "8i", 0, 0, 0.3434]], "relaxed_in": "r²SCAN", "starting_structure": "a calculated one from the Alexandria database"}, "values": {"sites": {"Au": {"isomer_shift_mm_per_s": null, "quadrupole_splitting_mm_per_s": -0.58, "Vzz_1e21_V_per_m2": -5.45, "asymmetry": 0.24, "Vzz_axis": "along b"}}}, "ground_state": {"method": "r²SCAN", "program": "dft", "energy_above_hull_meV_per_atom": 57, "magnetic_order": "none"}, "notes_on_the_results": {"notes": ["The parameters are for atoms at rest. Velocities are for the γ ray of 77.3 keV. The splitting has the sign of eQVzz, for the ground level's tabulated quadrupole moment Q of +547 mb (Stone, IAEA, INDC(NDS)-0833, 2021).", "At Au the isomer shift comes out as +1.34 mm/s.", "By Löwdin's projections in the DFT code, Au's d orbitals hold 9.67 electrons, and dxy + dx²−y² − (dxz + dyz)/2 − dz² is −0.05, with z along the axis of Vzz. These counts move charge from anions to cations, so they compare only between sites with like neighbours, and to about 0.03 electron. A positive imbalance makes Vzz more positive, but uneven p orbitals, which aren't counted, often outweigh it.", "The isomer shift is against a source in Pt, from the density at the nucleus by a straight line that is fitted to the measured shifts of 12 sites. It misses those by nearly a fifth of their range, so the shift isn't given as a value."]}, "run_times": {"this_property": ["r²SCAN single point with electric field gradients (9 atoms, 3,000 k-points): 2.2 min on 4 vCPUs (Intel Xeon).", "r²SCAN single point with electric field gradients on a coarser k-mesh as a check (9 atoms, 1,536 k-points): 69 s on 4 vCPUs (Intel Xeon).", "r²SCAN single point (9 atoms, 648 k-points): 64 s on 4 vCPUs (Intel Xeon).", "Together these used 18 vCPU-minutes."]}}